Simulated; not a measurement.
{"formula": "Rh3Ga", "space_group": "Pmmn", "property": "orbital make-up of the electronic states", "method": {"name": "r²SCAN, with Löwdin's projections of the states", "program": "our DFT code", "known_error": "In our tests on 61 crystals, our DFT code and VASP agreed within 0.05 eV on a centre and 1 point on a share nine times in ten, but another choice of orbitals often changes a share by 10 to 60% of itself, and typically moves a centre by 0.1 eV, or by 0.3 for an early metal's d and 0.7 for a metal's p."}, "notes": ["Our DFT code projects the states on free atoms' orbitals, made orthogonal by Löwdin's method, and our own script averages over energy, so counts and shares are approximate.", "A shell's centre is the mean energy of the middle 80% of its filled states, over all its element's atoms, and its marks are the means around their 10% and 90% points. Its count includes its share of the bonds, so a formally empty shell has one too.", "Energies are from the Fermi level, and states are counted down to −12 eV, or −17 for Ga 4s and Ga 4p. A shell may have gaps between its marks, so its centre is a mean and needn't be a level. Weight in a distant band can pull a mark far out, and the centre too.", "Densities of states are of both spins, and are converged to about 5%, except beside narrow peaks and in dips. Those at the Fermi level are averaged over about 0.1 eV, so beside a steep edge they take in its tail.", "The rest of the states lies in shells that aren't named, such as most elements' outer s, or in no orbital, as between the atoms. Most metals' empty p shells aren't projected on, so their neighbours' counts and shares take in part of that weight."], "values": {"filled_shells": {"Rh 4d": {"electrons_per_atom": 8.2, "centre_eV": -2.88, "lower_mark_eV": -5.1, "upper_mark_eV": -0.7}, "Ga 4s": {"electrons_per_atom": 1.1, "centre_eV": -7.52, "lower_mark_eV": -8.9, "upper_mark_eV": -2.3}, "Ga 4p": {"electrons_per_atom": 2.1, "centre_eV": -4.13, "lower_mark_eV": -6.1, "upper_mark_eV": -1.4}}, "states_at_the_fermi_level_per_eV_per_atom": 0.8, "mean_states_per_eV_per_atom_in_ranges_from_the_fermi_level": {"−1.5 to 0 eV": 1.16, "−0.3 to 0 eV": 0.73, "0 to 0.3 eV": 1.04, "0 to 1.5 eV": 0.67}, "shares_at_the_fermi_level_percent": {"Rh 4d": 91, "Ga 4p": 4, "Ga 4s": 1, "the rest": 4}, "states_at_the_fermi_level_per_eV_per_atom_of_its_element": {"Rh 4d": 0.97, "Ga 4s": 0.032, "Ga 4p": 0.14}}, "structure": {"origin_choice": 2, "cell": {"a": 4.398, "b": 5.461, "c": 4.591}, "sites": [["Rh", "2a", 0.25, 0.25, 0.167], ["Rh", "4e", 0.25, 0.5019, 0.6705], ["Ga", "2b", 0.25, 0.75, 0.1696]], "relaxed_in": "r²SCAN", "starting_structure": "a calculated one from the Alexandria database"}, "ground_state": {"method": "r²SCAN", "program": "our DFT code", "energy_above_hull_meV_per_atom": 54, "magnetic_order": "none"}, "notes_on_the_results": {"notes": ["Within 1.5 eV of the Fermi level the density of states, per eV and atom and averaged over about 0.1 eV, is highest (1.60) at −0.75 eV. Within 1.5 eV of the Fermi level it is lowest (0.29) at +1.40 eV.", "The remaining notes are on the crystal's structure and ground state.", "Another structure of this formula, one from the Materials Project in space group I4/mmm, lies 39 meV per atom below the crystal."]}, "run_times": {"this_property": ["Our DFT code, r²SCAN single point with density of states (8 atoms, 448 k-points, 2,520-point k-mesh for the density of states): 29 s on 16 vCPUs (Intel Xeon)."]}}